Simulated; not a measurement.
{"formula": "NaPF6·H2O", "space_group": "Pnna", "property": "electric field gradients and quadrupole couplings", "method": {"name": "r²SCAN", "program": "dft", "known_error": "In our tests on 74 crystals, 83 quadrupole couplings of various elements lay typically 10% from the measured ones, and within 25% four times in five, though small ones can be far off."}, "notes": ["The gradients are for atoms at rest. Vzz is the tensor's principal value of largest size. A coupling is the size of eQVzz/h, for the isotope's tabulated quadrupole moment Q (Stone, IAEA, INDC(NDS)-0833, 2021). A site's number counts its element's sites in the structure's order.", "Our tests had no ²H. Where water or a CH₃, NH₃ or NH₄ group turns, a measured coupling is an average, and can be far smaller.", "The remaining notes are on the crystal's structure and ground state.", "The gap of a halide in r²SCAN is typically 25 to 35% too narrow, by our tests."], "caution": "Some of these results are doubtful; see the notes after them.", "structure": {"cell": {"a": 10.398, "b": 7.873, "c": 6.044}, "sites": [["Na", "4d", 0.2289, 0.25, 0.25], ["H", "8e", 0.1764, 0.5105, 0.9276], ["P", "4a", 0, 0, 0], ["O", "4c", 0.25, 0, 0.4757], ["F", "8e", -0.0014, 0.5472, 0.7602], ["F", "8e", 0.0987, 0.6544, 0.4553], ["F", "8e", 0.1204, 0.1267, 0.9588]], "relaxed_in": "r²SCAN", "starting_structure": "a measured one from the Crystallography Open Database"}, "values": {"sites": {"Na": {"Vzz_1e21_V_per_m2": -0.68, "asymmetry": 0.81, "Vzz_axis": "at 71° to its shortest bond (to F)", "isotope": "23Na", "quadrupole_coupling_size_MHz": 1.72, "highest_NQR_line_MHz": 0.949}, "H": {"Vzz_1e21_V_per_m2": 4.14, "asymmetry": 0.11, "isotope": "2H", "quadrupole_coupling_size_MHz": 0.286, "highest_NQR_line_MHz": 0.223}, "P": {"Vzz_1e21_V_per_m2": 0.3, "asymmetry": 0.78}, "O": {"Vzz_1e21_V_per_m2": -15.2, "asymmetry": 0.79, "isotope": "17O", "quadrupole_coupling_size_MHz": 9.4, "highest_NQR_line_MHz": 2.57}, "F1": {"Vzz_1e21_V_per_m2": 18.9, "asymmetry": 0.12}, "F2": {"Vzz_1e21_V_per_m2": 19.5, "asymmetry": 0.04}, "F3": {"Vzz_1e21_V_per_m2": 18.8, "asymmetry": 0.08}}}, "ground_state": {"method": "r²SCAN", "program": "dft", "energy_above_hull_meV_per_atom": 7, "magnetic_order": "none"}, "notes_on_the_results": {"notes": ["Where the asymmetry is near 1, Vzz's sign and axis say little."]}, "run_times": {"this_property": ["r²SCAN single point with electric field gradients (44 atoms, 72 k-points): 12 s on 16 vCPUs (AMD EPYC)."]}}